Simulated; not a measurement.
{"formula": "KSi2N3", "space_group": "Cmc2_1", "property": "electric field gradients and quadrupole couplings", "method": {"name": "r²SCAN", "program": "dft", "known_error": "In our tests on 74 crystals, 83 quadrupole couplings of various elements lay typically 10% from the measured ones, and within 25% four times in five, though small ones can be far off."}, "notes": ["The gradients are for atoms at rest. Vzz is the tensor's principal value of largest size. A coupling is the size of eQVzz/h, for the isotope's tabulated quadrupole moment Q (Stone, IAEA, INDC(NDS)-0833, 2021). A site's number counts its element's sites in the structure's order.", "The remaining notes are on the crystal's structure and ground state.", "The gap in r²SCAN is typically 20 to 30% too narrow, by our tests."], "caution": "The crystal's structure or ground state is in some doubt; see the notes after the results.", "structure": {"cell": {"a": 9.486, "b": 5.659, "c": 5.002}, "sites": [["K", "4a", 0, 0.148, 0], ["Si", "8b", 0.1745, 0.3592, 0.4929], ["N", "4a", 0, 0.3289, 0.5055], ["N", "8b", 0.2385, 0.3811, 0.1578]], "relaxed_in": "r²SCAN", "starting_structure": "a calculated one from the Materials Project"}, "values": {"sites": {"K": {"Vzz_1e21_V_per_m2": -1.57, "asymmetry": 0.72, "isotope": "39K", "quadrupole_coupling_size_MHz": 2.29, "highest_NQR_line_MHz": 1.24}, "Si": {"Vzz_1e21_V_per_m2": -3.44, "asymmetry": 0.13}, "N1": {"Vzz_1e21_V_per_m2": 4.08, "asymmetry": 0.25, "Vzz_axis": "along a (towards a neighbouring Si)", "isotope": "14N", "quadrupole_coupling_size_MHz": 2.02, "highest_NQR_line_MHz": 1.64}, "N2": {"Vzz_1e21_V_per_m2": -4.85, "asymmetry": 0.12, "Vzz_axis": "at 84° to its shortest bond (to Si)", "isotope": "14N", "quadrupole_coupling_size_MHz": 2.4, "highest_NQR_line_MHz": 1.87}}}, "ground_state": {"method": "r²SCAN", "program": "dft", "energy_above_hull_meV_per_atom": 21, "magnetic_order": "none"}, "notes_on_the_results": {"notes": ["By Löwdin's projections, N1's p orbital along the axis of Vzz holds 1.41 electrons, and the two across it 1.66 each on average; N2's p orbital along the axis of Vzz holds 1.72 electrons, and the two across it 1.45 each on average. These counts move charge from anions to cations, so they compare only between sites with like neighbours, and to about 0.03 electron. In our tests such counts followed large changes of a gradient, but not always those of about 10%.", "The remaining notes are on the crystal's structure and ground state.", "The crystal lies 21 meV per atom above another structure of this formula, one built by analogy with a form of KSi₂P₃, in space group C2/c."]}, "run_times": {"this_property": ["r²SCAN single point with electric field gradients (12 atoms, 288 k-points): 19 s on 4 vCPUs (Intel Xeon).", "r²SCAN single point (12 atoms, 288 k-points): 22 s on 4 vCPUs (Intel Xeon).", "Together these used 2.7 vCPU-minutes."]}}